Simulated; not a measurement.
{"formula": "Rb2CePaS4", "space_group": "P2/m", "property": "relaxed structure and formation energy", "method": {"name": "r²SCAN+rVV10", "program": "dft", "known_error": "On compounds of Pa to Cm in our tests, with or without rVV10, it missed over 50 measured formation enthalpies by 0.07 to 0.08 eV per atom and 147 volumes by 2.2% on average. Its competing phases and elements may have used any of our builds. Put on one zero, their energies agreed within 0.13 meV per atom in nine of ten, but about one magnetic run in fifty ended in another state."}, "notes": ["A learned potential took the relaxation's first steps, and DFT finished it. No distortion of lower symmetry was looked for, except any that an order of spins or orbitals brings, so the crystal may be unstable against one.", "The values with spin–orbit coupling rest on a further run, with no atom moved and the spins started along c. All the others leave it out. With Pa to Cm we haven't tested the coupling's effect on the formation energy against measurement, and it can differ much between functionals and between programs.", "The hull is built from a list of measured and predicted phases of these elements, in the same method. Most of those were relaxed by a learned potential and then loosely by DFT, which in a few left the potential's cell as it was.", "In our tests the cohesive energies of Th to Cm missed by up to 1 eV per atom.", "The states at the Fermi level are averaged over about 0.1 eV.", "A label such as Rb1 counts that element's sites, in the structure's order.", "The formation energy is relative to bcc Rb, fcc Ce, tetragonal Pa and orthorhombic S₈.", "Our list of phases has no other structure of this formula, so none was compared.", "Few compounds of Pa have been made, so a missing competing phase is likelier than usual.", "r²SCAN leaves the 4f electron of trivalent Ce at the Fermi level, which can make an insulator a metal. A partly filled 4f shell has several states in r²SCAN, and a calculation can end in one that is up to 0.1 eV per atom above the lowest.", "A partly filled 5f shell has several states in r²SCAN, and a calculation can end in one that is up to 0.1 eV per atom above the lowest, with another gap and another ranking of the magnetic orders.", "The moments on protactinium are the spins alone, without the orbital moment, which opposes the spin and is usually as large or larger. The real moments on protactinium, and their order, may be quite different, or they may vanish.", "Protactinium has no stable isotope, so this crystal is radioactive.", "r²SCAN puts the filled 5f levels of protactinium too high and the empty ones too low, which can close a gap.", "r²SCAN+rVV10 can give a metal moments that are too large, or that the real one lacks, and can choose the wrong order.", "The moment on Ce is the spin alone, without the orbital moment, which opposes the spin and is usually larger."], "caution": "Some of these results are doubtful; see the notes after them.", "structure": {"cell": {"a": 7.236, "b": 4.143, "c": 8.014, "beta": 107.39}, "sites": [["Rb", "1a", 0, 0, 0], ["Rb", "1e", 0.5, 0.5, 0], ["Ce", "1f", 0, 0.5, 0.5], ["Pa", "1g", 0.5, 0, 0.5], ["S", "2m", 0.2428, 0, 0.7014], ["S", "2n", 0.2751, 0.5, 0.3009]], "relaxed_in": "r²SCAN+rVV10", "before_relaxation": {"source": "a calculated one from the Alexandria database", "space_group": "P2/m", "cell": {"a": 7.184, "b": 4.122, "c": 8.115, "beta": 106.92}, "sites": [["Rb", "1a", 0, 0, 0], ["Rb", "1e", 0.5, 0.5, 0], ["Ce", "1f", 0, 0.5, 0.5], ["Pa", "1g", 0.5, 0, 0.5], ["S", "2m", 0.2434, 0, 0.698], ["S", "2n", 0.277, 0.5, 0.3044]]}}, "values": {"formation_energy_eV_per_atom": -1.905, "energy_above_hull_meV_per_atom": 40, "cohesive_energy_eV_per_atom": 5.05, "band_gap_eV": 0.0, "states_at_fermi_level_per_eV_per_atom": 0.42, "unenhanced_sommerfeld_coefficient_mJ_per_K2_per_mol_of_atoms": 0.99, "density_g_per_cm3": 4.85, "volume_Å3_per_atom": 28.66, "magnetic_order": "antiferromagnetic", "kind_of_order_is_decided_in_this_method": false, "net_moment_μB_per_formula_unit": 0.0, "formation_energy_with_spin_orbit_eV_per_atom": -1.901, "band_gap_with_spin_orbit_eV": 0.0, "dimensions_of_bonding": 3, "is_polar": false, "nearest_neighbours_Å": {"Pa–S": 2.8, "Ce–S": 2.88, "Rb–S": 3.29}, "neighbours": {"Rb1": "6 S (4 at 3.35 and 2 at 3.37 Å) [RbS₆ octahedron, angles 76 to 104°]", "Rb2": "6 S at 3.29 Å [RbS₆ octahedron, angles 76 to 104°]", "Ce": "6 S (4 at 2.88 and 2 at 2.90 Å) [CeS₆ octahedron, angles 85 to 95°]", "Pa": "6 S (2 at 2.80 and 4 at 2.82 Å) [PaS₆ octahedron, angles 85 to 95°]", "S1": "1 Pa at 2.80 Å, 2 Ce at 2.88 Å and 3 Rb (2 at 3.29 and 1 at 3.37 Å)", "S2": "2 Pa at 2.82 Å, 1 Ce at 2.90 Å and 3 Rb (1 at 3.29 and 2 at 3.35 Å)"}, "lowest_mixture_of_other_formulas": [{"formula": "RbCeS2", "space_group": "R-3m", "share_of_atoms": 0.5, "formation_energy_eV_per_atom": -2.128, "structure_is_from": "the Materials Project"}, {"formula": "Rb2PaS3", "space_group": "C2/m", "share_of_atoms": 0.375, "formation_energy_eV_per_atom": -1.767, "structure_is_from": "Alexandria"}, {"formula": "PaS", "space_group": "Fm-3m", "share_of_atoms": 0.125, "formation_energy_eV_per_atom": -1.753, "structure_is_by_analogy": true}], "energy_above_that_mixture_meV_per_atom": 40}, "notes_on_the_results": {"notes": ["Through its 6 S, Ce shares edges with 2 Ce and 4 Pa. Through its 6 S, Pa shares edges with 4 Ce and 2 Pa. That count leaves out Rb.", "The magnetic order is undecided, since the lowest states are too close to rank with confidence."]}, "run_times": {"relaxation_and_ground_state": ["The learned potential PET-MAD, first guess at the structure, which DFT may not use (8 atoms): 10 s on 4 vCPUs (Intel Xeon).", "r²SCAN+rVV10 single point, 2 runs (8 atoms): 18 s (200 k-points, light settings) and 22 s (48 k-points, spin-polarised) on 4 vCPUs (Intel Xeon).", "r²SCAN+rVV10 single point, 4 runs (spin-polarised): from 11 s (16 atoms, 105 k-points, light settings) to 2.0 min (32 atoms, 72 k-points, light settings) on 16 vCPUs, summing to 4.5 min.", "r²SCAN+rVV10 relaxation, 6 runs (spin-polarised): from 2.5 min (8 atoms, 168 k-points, 2 steps) to 5.8 min (16 atoms, 200 k-points, 4 steps) on 16 vCPUs, summing to 25 min.", "r²SCAN+rVV10 relaxation, 2 runs (spin-polarised): 9.8 min (16 atoms, 84 k-points, 4 steps) and 48 min (32 atoms, 48 k-points, 6 steps) on 32 vCPUs (Intel Xeon).", "r²SCAN+rVV10 single point, 19 runs (spin-polarised): from 23 s (8 atoms, 200 k-points, light settings) to 5.8 min (16 atoms, 200 k-points) on 16 vCPUs, summing to 44 min.", "r²SCAN+rVV10 single point, 2 runs (32 atoms, 108 k-points, spin-polarised): 27 to 45 min each on 32 vCPUs (Intel Xeon).", "r²SCAN+rVV10 relaxation, with its SCF unconverged (16 atoms, 84 k-points, spin-polarised): 4.0 min on 16 vCPUs (Intel Xeon).", "r²SCAN+rVV10 relaxation (32 atoms, 48 k-points, spin-polarised, 5 steps): 3.4 min on 16 vCPUs (Intel Xeon).", "r²SCAN+rVV10 single point with band energies, 3 runs (16 atoms, 200 k-points, bands at 166 k-points, spin-polarised): 1.8 to 5.0 min each on 16 vCPUs, summing to 12 min.", "r²SCAN+rVV10 single point with band energies (16 atoms, 200 k-points, bands at 166 k-points, spin-polarised): 6.8 min on 32 vCPUs (Intel Xeon).", "r²SCAN+rVV10 single point with density of states (16 atoms, 40 k-points, 320-point k-mesh for the density of states, spin-polarised): 48 s on 16 vCPUs (AMD EPYC).", "r²SCAN+rVV10+SOC single point with density of states (16 atoms, 40 k-points, 320-point k-mesh for the density of states): 33 min on 16 vCPUs (Intel Xeon).", "Together these used 107 vCPU-hours."]}}